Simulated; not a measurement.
{"material": "amorphous SiO₂/largely crystalline HfO₂ with an oxide layer of 50% Li and 50% Lu", "family": "dipole layers between amorphous silica and largely crystalline hafnia", "design": {"dopant": "Li", "codopant": "Lu", "share": 50}, "added_cations_1e14_per_cm2": {"Li": 3.63, "Lu": 3.63}, "method": "Learned potentials made this structure. NEP89 quenched the two films, and PET-MAD relaxed them, and then, with every mass set to 25 u, melted the middle of the stack at 5000 K, held it at 3200 K for 4.5 ps, cooled it to 1400 K in 9 ps and then to 100 K, and relaxed it. r²SCAN at 500 eV (PAW, Γ point, dipole correction) then relaxed it for up to 12 steps, towards 0.12 eV/Å. Atoms tagged 0 stayed where the potentials put them, and those tagged 2 moved as one body. The undoped stacks' and crystalline oxides' values were calculated beforehand in the DFT code, with the same PAW files. A threshold shift is the vacuum step of a blank, which is the same stack with a layer of HfO₂, less this stack's.", "check_against_measurements": "This method missed its check: for six elements, differences between mean shifts were 0.32 V off, where 0.25 was allowed and predicting no change gives 0.44. That supports a large change's direction, and not its size. The other quantities are unchecked. No measured shift was compared for Li. No measured shift was compared for Lu.", "limits": "There is no silicon channel, gate metal or fixed charge, and the layer was put at the interface by hand. The potentials have no explicit long-range electrostatics. PET-MAD's energies favour large dipoles more than r²SCAN's do, so it probably exaggerates differences between layers. The slab's free faces can set its gap. The melt's height is fixed by an assumed volume for each oxide, which the added thickness mostly repeats.", "note": "This is one small glass. Its step scatters from glass to glass by 0.6 to 1.2 V, depending on the layer, so only the mean of many is a prediction. A state's shares are as the DFT code divides it among the atoms, and another division would give other shares.", "zero_of_the_shifts": "The blank only adds HfO₂ to HfO₂, which should shift nothing, yet its vacuum step lies 0.26 ± 0.05 V from that of the stack with no layer, for an unknown cause. So the zero of these shifts is unsure by about that much, and those from the blank were mostly more negative than the measured ones.", "threshold_shift_of_all_cells_V": {"mean": -0.632, "standard_error": 0.084, "cells": 128, "mean_from_the_stack_with_no_layer": -0.367}, "r2SCAN": {"vacuum_step_hafnia_less_silica_eV": -0.117, "slab_gap_eV": 3.743, "highest_filled_state_shares": {"Si": 0.01, "O": 0.88, "Hf": 0.01, "Li": 0.0, "Lu": 0.1}, "lowest_empty_state_shares": {"Si": 0.03, "O": 0.5, "Hf": 0.38, "Li": 0.02, "Lu": 0.08}, "threshold_shift_V": -1.661, "largest_force_left_eV_per_angstrom": 0.716, "dopants": {"Li": {"effective_coordination_number": 2.95, "oxygen_bond_angstrom": 1.975, "share_of_its_oxygens_on_Si": 0.77, "share_of_its_oxygens_on_Hf": 0.46}, "Lu": {"effective_coordination_number": 4.58, "oxygen_bond_angstrom": 2.162, "share_of_its_oxygens_on_Si": 0.65, "share_of_its_oxygens_on_Hf": 0.5}}, "Si_O_Si_bridges": 40, "oxygens_on_one_Si": 16, "O_O_bonds": 0}, "structure_from_the_learned_potentials": {"cell_angstrom": [10.5, 10.5, 28.0], "elements": "Si O O Si O O O O O O O O O O Si O O O O Si O Si O Si O O O Si O O Si O Si Si O O O O O Si O O Si Si Si Si Si O O O O O O Si Si O O O Si Si Si Si O O O O O O Si Si O O O O O Hf O O Hf Hf O O O Hf Hf O Hf O Hf O O Hf O O O O O O O O O O Hf Hf O Hf O Hf Hf Hf O O Hf O O O O O O O O Hf O O O O O O Hf O O Hf O Hf Hf O Hf O Hf Hf Hf O O O O Li Li Lu Lu Li O O Lu O O O O Lu O Li", "tags": "0110000011001011011111110101001001100110111010111110011011000011000001101222211212122212221112222212212111211111211122111211212112221111222121221111111111111111", "positions_angstrom": [[5.218, 5.362, 7.814], [0.885, 8.575, 10.0], [8.363, 3.728, 9.092], [4.324, 3.213, 5.925], [1.137, 1.319, 5.741], [6.629, 0.207, 5.943], [0.399, 10.289, 7.895], [4.559, 6.758, 7.255], [4.52, 6.7, 11.276], [8.551, 8.51, 17.118], [2.836, 3.386, 5.283], [2.194, 7.564, 6.471], [10.384, 10.275, 12.051], [7.838, 1.337, 8.061], [1.049, 2.894, 9.031], [9.117, 6.173, 9.877], [4.456, 1.588, 6.054], [9.157, 9.291, 9.737], [1.613, 1.085, 14.941], [2.586, 3.05, 11.441], [5.228, 5.324, 9.373], [4.618, 9.708, 9.271], [4.162, 0.011, 10.611], [5.91, 1.658, 14.431], [0.028, 6.51, 5.322], [9.675, 7.751, 11.916], [10.154, 7.907, 7.476], [8.667, 6.509, 11.417], [5.563, 3.87, 5.049], [4.366, 4.037, 7.348], [8.319, 7.584, 15.731], [4.326, 9.26, 6.102], [7.028, 4.199, 5.751], [9.463, 4.906, 8.941], [8.739, 5.33, 12.458], [3.38, 8.829, 8.467], [7.637, 2.713, 5.959], [5.64, 8.6, 9.843], [5.269, 0.576, 13.302], [1.472, 2.885, 6.02], [3.502, 9.974, 15.404], [7.157, 7.105, 11.382], [5.719, 7.825, 11.304], [0.607, 7.782, 6.153], [4.798, 5.103, 10.933], [0.201, 0.11, 6.274], [10.126, 9.07, 11.076], [5.845, 9.21, 17.131], [10.239, 1.932, 9.177], [6.04, 4.268, 11.485], [2.786, 10.282, 12.826], [1.792, 2.91, 7.611], [9.182, 0.542, 5.962], [2.208, 10.204, 14.334], [8.6, 2.123, 9.296], [9.522, 5.233, 7.372], [8.236, 1.791, 10.826], [2.221, 2.389, 9.992], [10.381, 8.952, 8.708], [7.81, 1.194, 6.459], [5.103, 0.162, 6.495], [3.623, 8.076, 7.042], [0.458, 4.383, 9.37], [1.242, 3.012, 12.279], [5.194, 0.178, 8.103], [0.514, 9.245, 5.438], [6.644, 5.122, 7.046], [0.252, 3.848, 5.546], [9.777, 5.136, 5.785], [4.056, 0.543, 12.162], [4.688, 2.35, 15.256], [8.309, 4.967, 5.063], [2.867, 3.536, 16.647], [5.386, 8.38, 21.126], [5.387, 5.662, 20.942], [1.889, 6.916, 22.524], [1.888, 5.662, 20.942], [3.71, 7.208, 17.722], [5.434, 3.19, 18.539], [5.384, 1.66, 22.515], [6.86, 6.918, 18.913], [3.634, 0.368, 22.88], [8.616, 2.356, 17.212], [7.135, 9.498, 21.412], [0.136, 4.253, 21.43], [1.883, 3.136, 21.133], [3.101, 1.571, 16.419], [7.132, 2.808, 22.949], [8.883, 1.661, 22.518], [8.885, 3.139, 21.137], [5.022, 5.12, 13.768], [0.507, 5.975, 16.581], [6.857, 2.618, 13.6], [7.135, 8.062, 22.946], [1.879, 0.412, 20.929], [8.89, 5.667, 20.948], [8.882, 0.414, 20.929], [1.888, 8.383, 21.126], [5.427, 8.741, 12.552], [0.133, 2.807, 22.951], [5.384, 0.41, 20.928], [3.534, 9.206, 19.303], [3.635, 4.25, 21.422], [1.85, 3.602, 18.45], [0.037, 3.736, 19.353], [10.285, 1.992, 15.997], [3.637, 8.064, 22.945], [2.041, 7.566, 19.062], [5.266, 10.203, 18.789], [7.758, 0.208, 17.166], [5.383, 4.751, 17.216], [9.61, 0.183, 16.433], [5.386, 6.914, 22.525], [1.64, 5.65, 18.269], [7.146, 3.976, 19.23], [1.373, 1.795, 17.522], [7.132, 0.366, 22.885], [3.639, 5.619, 22.897], [6.696, 0.602, 15.418], [3.664, 3.808, 19.311], [3.311, 4.479, 11.139], [3.636, 9.499, 21.408], [4.76, 7.336, 15.405], [6.487, 1.376, 18.278], [7.137, 5.619, 22.902], [0.023, 4.038, 16.669], [8.887, 8.385, 21.134], [0.157, 8.34, 19.387], [8.94, 4.04, 18.286], [5.386, 3.135, 21.13], [0.144, 5.62, 22.905], [1.882, 1.66, 22.517], [9.356, 6.037, 17.973], [2.917, 7.905, 15.922], [5.716, 6.83, 17.364], [2.182, 6.113, 15.387], [0.137, 9.501, 21.41], [0.131, 0.366, 22.885], [8.889, 6.918, 22.53], [8.662, 7.717, 19.026], [7.135, 4.253, 21.427], [7.338, 9.567, 19.221], [3.633, 2.808, 22.946], [0.14, 8.063, 22.944], [1.308, 7.966, 17.188], [10.495, 9.099, 16.499], [10.151, 8.242, 13.803], [9.976, 1.867, 12.285], [4.032, 4.877, 15.434], [6.642, 2.494, 11.591], [1.377, 8.864, 14.605], [7.24, 6.423, 16.003], [5.801, 9.114, 14.587], [9.591, 2.22, 14.231], [3.793, 2.128, 12.047], [7.835, 8.578, 14.574], [9.801, 7.046, 15.333], [6.921, 4.683, 13.376], [4.116, 1.308, 18.088], [2.616, 7.689, 10.155]]}, "structure_after_r2SCAN": {"cell_angstrom": [10.5, 10.5, 28.0], "elements": "Si O O Si O O O O O O O O O O Si O O O O Si O Si O Si O O O Si O O Si O Si Si O O O O O Si O O Si Si Si Si Si O O O O O O Si Si O O O Si Si Si Si O O O O O O Si Si O O O O O Hf O O Hf Hf O O O Hf Hf O Hf O Hf O O Hf O O O O O O O O O O Hf Hf O Hf O Hf Hf Hf O O Hf O O O O O O O O Hf O O O O O O Hf O O Hf O Hf Hf O Hf O Hf Hf Hf O O O O Li Li Lu Lu Li O O Lu O O O O Lu O Li", "tags": "0110000011001011011111110101001001100110111010111110011011000011000001101222211212122212221112222212212111211111211122111211212112221111222121221111111111111111", "positions_angstrom": [[5.218, 5.362, 7.814], [0.84, 8.506, 10.01], [8.264, 3.741, 9.074], [4.324, 3.213, 5.925], [1.137, 1.319, 5.741], [6.629, 0.207, 5.943], [0.399, 10.289, 7.895], [4.559, 6.758, 7.255], [4.36, 6.69, 11.133], [8.09, 8.129, 16.933], [2.836, 3.386, 5.283], [2.194, 7.564, 6.471], [10.42, 10.245, 11.991], [7.838, 1.337, 8.061], [0.957, 2.937, 8.99], [8.927, 6.164, 9.867], [4.456, 1.588, 6.054], [9.141, 9.303, 9.713], [1.114, 0.614, 14.75], [2.567, 3.076, 11.47], [5.319, 5.306, 9.362], [4.586, 9.704, 9.233], [4.039, 0.027, 10.497], [5.591, 1.616, 14.323], [0.028, 6.51, 5.322], [9.524, 7.714, 11.866], [10.154, 7.907, 7.476], [8.47, 6.485, 11.413], [5.563, 3.87, 5.049], [4.366, 4.037, 7.348], [7.929, 7.317, 15.49], [4.326, 9.26, 6.102], [7.028, 4.199, 5.751], [9.357, 4.921, 8.937], [8.529, 5.325, 12.476], [3.38, 8.829, 8.467], [7.637, 2.713, 5.959], [5.626, 8.627, 9.821], [5.254, 0.548, 13.084], [1.472, 2.885, 6.02], [3.099, 9.679, 15.244], [6.977, 7.127, 11.439], [5.546, 7.832, 11.256], [0.607, 7.782, 6.153], [4.752, 5.093, 10.878], [0.201, 0.11, 6.274], [10.069, 9.021, 11.067], [5.504, 9.211, 16.832], [10.165, 1.977, 8.926], [5.966, 4.314, 11.538], [2.672, 10.34, 12.694], [1.792, 2.91, 7.611], [9.182, 0.542, 5.962], [1.923, 9.885, 14.042], [8.578, 2.15, 9.265], [9.522, 5.233, 7.372], [8.365, 1.835, 10.834], [1.879, 2.358, 10.165], [10.381, 8.952, 8.708], [7.81, 1.194, 6.459], [5.103, 0.162, 6.495], [3.623, 8.076, 7.042], [0.356, 4.406, 9.395], [1.442, 3.121, 12.608], [5.194, 0.178, 8.103], [0.514, 9.245, 5.438], [6.644, 5.122, 7.046], [0.252, 3.848, 5.546], [9.777, 5.136, 5.785], [3.983, 0.518, 12.041], [4.12, 1.983, 14.956], [8.309, 4.967, 5.063], [2.34, 3.097, 16.469], [4.847, 7.743, 20.916], [4.848, 5.024, 20.732], [1.35, 6.278, 22.313], [1.349, 5.025, 20.732], [3.308, 6.754, 17.408], [4.911, 2.746, 18.304], [4.845, 1.023, 22.305], [6.346, 6.364, 18.426], [3.095, -0.27, 22.67], [8.109, 2.084, 16.986], [6.596, 8.861, 21.202], [-0.403, 3.616, 21.219], [1.344, 2.498, 20.923], [2.581, 1.12, 16.254], [6.593, 2.17, 22.739], [8.344, 1.023, 22.308], [8.346, 2.501, 20.926], [4.604, 5.075, 13.648], [0.047, 5.616, 16.358], [6.511, 2.78, 13.802], [6.596, 7.425, 22.735], [1.34, -0.226, 20.718], [8.351, 5.029, 20.738], [8.343, -0.224, 20.719], [1.349, 7.745, 20.915], [5.028, 8.732, 12.435], [-0.406, 2.17, 22.741], [4.845, -0.228, 20.718], [3.047, 8.728, 19.056], [3.096, 3.613, 21.212], [1.326, 3.249, 18.229], [-0.487, 3.288, 19.134], [9.82, 1.625, 15.879], [3.098, 7.426, 22.734], [1.596, 7.222, 18.722], [4.794, 9.769, 18.592], [7.261, -0.027, 17.02], [4.84, 4.151, 16.776], [9.165, -0.148, 16.424], [4.848, 6.277, 22.314], [1.16, 5.322, 18.047], [6.599, 3.553, 19.011], [0.898, 1.355, 17.362], [6.593, -0.272, 22.674], [3.1, 4.981, 22.686], [6.36, 0.565, 15.3], [3.151, 3.348, 19.082], [3.26, 4.441, 10.926], [3.098, 8.861, 21.198], [4.473, 7.244, 15.221], [6.065, 0.98, 18.308], [6.598, 4.982, 22.692], [-0.363, 3.664, 16.521], [8.348, 7.748, 20.924], [-0.378, 8.001, 19.056], [8.408, 3.708, 18.126], [4.847, 2.497, 20.92], [-0.395, 4.982, 22.695], [1.343, 1.023, 22.306], [8.895, 5.649, 17.728], [2.555, 7.492, 15.578], [5.204, 6.138, 16.894], [1.728, 5.707, 15.128], [-0.402, 8.863, 21.2], [-0.408, -0.272, 22.675], [8.35, 6.28, 22.32], [8.068, 7.276, 18.767], [6.596, 3.615, 21.217], [6.739, 8.964, 19.077], [3.094, 2.171, 22.735], [-0.398, 7.426, 22.734], [0.926, 7.695, 16.864], [10.037, 8.942, 17.254], [10.283, 7.418, 13.613], [10.129, 1.842, 12.238], [3.307, 4.126, 14.849], [6.79, 2.626, 11.698], [1.355, 8.391, 13.996], [6.9, 6.027, 15.601], [5.417, 9.076, 14.506], [9.325, 2.003, 14.054], [3.794, 2.12, 11.911], [7.355, 8.341, 14.419], [9.395, 6.722, 15.11], [6.614, 4.851, 13.547], [3.703, 0.91, 17.856], [2.6, 7.587, 10.375]]}, "run_times": ["melt and quench of 2 cells with the learned potential PET-MAD, 64 runs (160 atoms): 1,886 to 5,383 s each on 4 vCPUs (AMD EPYC, Intel Xeon).", "r²SCAN relaxation, 128 runs (160 atoms): 102 to 1,441 s each on 16 vCPUs (AMD EPYC, Intel Xeon).", "HSE06 single point, 4 runs (160 atoms): 375 to 519 s each on 16 vCPUs (AMD EPYC)."]}